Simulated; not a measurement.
{"material": "amorphous Ba₀.₅Si₀.₅O₀.₉₁N₀.₃₉ on GaN", "family": "amorphous insulators on GaN and silicon carbide", "design": {"channel": "GaN", "host": "Si", "guest": "Ba", "share": 0.5, "nitrogen": 0.3}, "what": "one cell of amorphous Ba₀.₅Si₀.₅O₀.₉₁N₀.₃₉", "formula": "Ba23N18O42Si23", "method": "Quenched from the melt with the learned potential PET-MAD, which also gave the vibrations, and relaxed with its cell in r²SCAN (our DFT code). The gap with vibrations is from one snapshot, so its difference from the gap at rest is noisy. A gap is at Γ. It passes over one filled level for every 20 anions, and up to as many empty ones that are spread over fewer than ten atoms. The optical permittivity is from r²SCAN in VASP.", "check_against_measurements": {"summary": "Barriers for holes were compared with 18 photoemission values from three groups, mostly of simple oxides on GaN. A change of insulator within one group's values was 0.63 eV off, against 1.03 eV for predicting no change, but among the metal oxides alone it was hardly better than predicting no change. Barriers for electrons failed the same check (1.6 eV off, no better than no change), and oxynitrides, the interface's own dipole and the other properties are unchecked.", "properties": {"barrier for holes": {"bar": "missed, with an error in a change of 0.63 eV, where 0.5 was allowed and predicting no change gives 1.03", "least_change_taken_as_resolved": "0.65 eV"}}, "failed": {"barrier for electrons": "an error in a change of 1.63 eV, against a bar of 0.50 and 1.60 for predicting no change"}}, "known_limit": "Against 12 measured cases on GaN and SiC, ten of this method's conduction edges were within about 0.8 eV, as often high as low. MgO's was about 3 eV too low, and that of an oxide of Al and Ti 1.5 eV too high. So a change in the barrier for electrons between insulators was no better than predicting none.", "caveats": ["By our own rule, a cell is partly crystallised if its cations' strongest Bragg peak is over half a perfect crystal's. Glassy ones have 0.15 to 0.4 of it, and some lie between.", "The hybrid's gaps of these glasses can miss those of real films by about 2 eV either way. Silica's is 9.9 eV against a measured 8.9 (Afanas'ev and Stesmans, 2000), and MgO's barriers on GaN are 2.3 eV for holes and 0.1 for electrons, against a measured 1.2 and 2.8 (Supardan and colleagues, 2019)."], "quench_ps": 13.8, "partly_crystallised": false, "density_g_cm3": 4.373, "optical_permittivity_zz": 3.256, "gap_ev": {"r2scan": 3.283, "hse06": 4.062, "dielectric_dependent_pbe0": 5.237, "dielectric_dependent_pbe0_with_vibrations": 4.916}, "cations": {"Ba": {"anions_around": 6.217, "median_bond_angstrom": 2.8}, "Si": {"anions_around": 3.957, "median_bond_angstrom": 1.687}}, "largest_force_left_ev_angstrom": 0.116, "structure_from_learned_potential": {"lattice_angstrom": [[12.348, 0.0, 0.0], [0.0, 12.348, 0.0], [0.0, 0.0, 12.348]], "sites_fractional": [["O", 0.5749, 0.489, 0.054], ["Si", 0.041, 0.3121, 0.8368], ["O", 0.186, 0.9531, 0.9227], ["Si", 0.2596, 0.1007, 0.1934], ["O", 0.6678, 0.6604, 0.1554], ["O", 0.9005, 0.5925, 0.5828], ["Ba", 0.228, 0.9486, 0.71], ["Ba", 0.7704, 0.3036, 0.9746], ["Si", 0.529, 0.4387, 0.1687], ["Ba", 0.5868, 0.6836, 0.3644], ["Ba", 0.8128, 0.4935, 0.2076], ["Ba", 0.7467, 0.0078, 0.4046], ["Ba", 0.9129, 0.7445, 0.4106], ["N", 0.2814, 0.7531, 0.677], ["O", 0.9807, 0.4248, 0.8912], ["O", 0.0251, 0.0313, 0.7051], ["Ba", 0.0717, 0.6768, 0.6951], ["N", 0.705, 0.0025, 0.9952], ["O", 0.9506, 0.2204, 0.8704], ["Si", 0.0576, 0.5365, 0.9286], ["O", 0.4959, 0.0268, 0.9204], ["O", 0.6505, 0.2022, 0.636], ["Si", 0.6191, 0.2529, 0.7553], ["Ba", 0.3255, 0.4366, 0.3885], ["O", 0.1666, 0.3592, 0.5101], ["O", 0.0415, 0.861, 0.5758], ["N", 0.6798, 0.5651, 0.5897], ["Si", 0.624, 0.616, 0.0388], ["O", 0.7077, 0.3457, 0.7832], ["Si", 0.1835, 0.902, 0.0411], ["Si", 0.9556, 0.9301, 0.6515], ["Ba", 0.8598, 0.1995, 0.6693], ["O", 0.4805, 0.3122, 0.1436], ["Si", 0.5152, 0.0675, 0.2893], ["O", 0.9719, 0.6526, 0.2209], ["O", 0.4927, 0.5167, 0.4798], ["N", 0.4821, 0.2647, 0.761], ["O", 0.5229, 0.6857, 0.9899], ["Ba", 0.2088, 0.795, 0.3049], ["Si", 0.3177, 0.1253, 0.3814], ["Si", 0.2344, 0.4111, 0.8431], ["N", 0.5859, 0.1789, 0.3175], ["Si", 0.5413, 0.5608, 0.5986], ["Si", 0.1658, 0.3482, 0.6373], ["O", 0.2038, 0.1531, 0.3089], ["Si", 0.8924, 0.1479, 0.2148], ["O", 0.5857, 0.0012, 0.1919], ["Ba", 0.8876, 0.7298, 0.0422], ["N", 0.4898, 0.4839, 0.6996], ["N", 0.1923, 0.9847, 0.1582], ["Ba", 0.6881, 0.8173, 0.644], ["N", 0.6355, 0.3875, 0.243], ["O", 0.8665, 0.9909, 0.5729], ["Si", 0.5913, 0.2613, 0.2111], ["N", 0.2975, 0.0131, 0.4572], ["O", 0.3714, 0.2269, 0.4411], ["O", 0.3979, 0.8188, 0.3737], ["N", 0.077, 0.5356, 0.0636], ["N", 0.2773, 0.3765, 0.7074], ["N", 0.1796, 0.5355, 0.8602], ["Ba", 0.4676, 0.1081, 0.6115], ["N", 0.019, 0.9133, 0.3032], ["N", 0.4375, 0.8998, 0.5829], ["O", 0.2627, 0.8, 0.0647], ["O", 0.9927, 0.0829, 0.1493], ["O", 0.6522, 0.1645, 0.8548], ["Ba", 0.4772, 0.8736, 0.0544], ["Ba", 0.6202, 0.346, 0.4686], ["Ba", 0.085, 0.3034, 0.0997], ["Si", 0.4182, 0.3831, 0.7463], ["N", 0.1649, 0.3066, 0.8972], ["O", 0.0475, 0.8841, 0.0725], ["Ba", 0.0667, 0.0443, 0.4527], ["Si", 0.624, 0.0324, 0.8835], ["O", 0.7303, 0.601, 0.962], ["Ba", 0.4024, 0.2113, 0.9642], ["O", 0.436, 0.5131, 0.2192], ["Ba", 0.7984, 0.5316, 0.778], ["O", 0.7972, 0.5517, 0.3964], ["O", 0.7891, 0.0635, 0.1953], ["O", 0.6466, 0.9671, 0.7749], ["Ba", 0.2954, 0.5874, 0.0719], ["Si", 0.6831, 0.0598, 0.114], ["O", 0.9802, 0.6345, 0.8843], ["Ba", 0.9594, 0.0097, 0.9035], ["O", 0.643, 0.1893, 0.1064], ["N", 0.5032, 0.6916, 0.6232], ["Si", 0.7962, 0.5284, 0.5278], ["O", 0.5166, 0.9936, 0.4012], ["O", 0.8782, 0.2613, 0.1529], ["O", 0.9074, 0.8548, 0.7475], ["O", 0.8161, 0.3947, 0.5412], ["Si", 0.052, 0.9662, 0.1867], ["O", 0.9146, 0.1603, 0.3429], ["O", 0.2547, 0.1883, 0.1011], ["O", 0.0283, 0.4476, 0.2569], ["Ba", 0.402, 0.6332, 0.8159], ["Si", 0.3985, 0.7741, 0.616], ["Ba", 0.978, 0.3565, 0.425], ["N", 0.049, 0.3232, 0.6966], ["N", 0.383, 0.0823, 0.2566], ["O", 0.7263, 0.8149, 0.4336], ["Si", 0.4063, 0.924, 0.4514], ["O", 0.3676, 0.4173, 0.8766], ["O", 0.1846, 0.5953, 0.2493], ["Si", 0.0656, 0.5613, 0.1986]]}, "structure_after_r2scan": {"lattice_angstrom": [[12.25, 0.855, 0.067], [0.855, 12.183, -0.385], [0.067, -0.385, 12.104]], "sites_fractional": [["O", 0.5164, 0.524, 0.07], ["Si", 0.1117, 0.2768, 0.7946], ["O", 0.2651, 0.9743, 0.967], ["Si", 0.2189, 0.1191, 0.2175], ["O", 0.6283, 0.6811, 0.1546], ["O", 0.9338, 0.5836, 0.5454], ["Ba", 0.2273, 0.9941, 0.7366], ["Ba", 0.6612, 0.3266, 0.9734], ["Si", 0.4875, 0.4966, 0.1975], ["Ba", 0.5854, 0.6892, 0.3898], ["Ba", 0.7886, 0.4903, 0.2009], ["Ba", 0.7273, 0.0062, 0.4159], ["Ba", 0.9139, 0.7322, 0.3809], ["N", 0.2875, 0.785, 0.6864], ["O", 0.0236, 0.3931, 0.8415], ["O", 0.0342, 0.9946, 0.6879], ["Ba", 0.0877, 0.6557, 0.6655], ["N", 0.6993, 0.0646, 0.0076], ["O", 0.0412, 0.1811, 0.8312], ["Si", 0.0656, 0.514, 0.8927], ["O", 0.5138, 0.9912, 0.9189], ["O", 0.6742, 0.167, 0.6058], ["Si", 0.6684, 0.1762, 0.741], ["Ba", 0.3727, 0.4568, 0.4281], ["O", 0.1937, 0.4496, 0.5397], ["O", 0.0431, 0.8262, 0.5292], ["N", 0.7179, 0.5791, 0.6268], ["Si", 0.6028, 0.6167, 0.0388], ["O", 0.775, 0.2249, 0.797], ["Si", 0.2004, 0.9155, 0.0556], ["Si", 0.9655, 0.9061, 0.6216], ["Ba", 0.9219, 0.194, 0.641], ["O", 0.4121, 0.3863, 0.1847], ["Si", 0.4797, 0.1038, 0.3076], ["O", 0.9185, 0.6417, 0.1765], ["O", 0.5483, 0.5008, 0.5065], ["N", 0.5461, 0.2476, 0.7889], ["O", 0.5343, 0.697, 0.957], ["Ba", 0.2225, 0.7749, 0.2989], ["Si", 0.2718, 0.1425, 0.4128], ["Si", 0.2787, 0.3957, 0.8224], ["N", 0.5172, 0.2288, 0.3411], ["Si", 0.5817, 0.5564, 0.627], ["Si", 0.2359, 0.3374, 0.6012], ["O", 0.1554, 0.1747, 0.341], ["Si", 0.8564, 0.1803, 0.2095], ["O", 0.5604, 0.0371, 0.2028], ["Ba", 0.8621, 0.7368, 0.0003], ["N", 0.5519, 0.4725, 0.7297], ["N", 0.169, 0.9965, 0.1836], ["Ba", 0.701, 0.8086, 0.6665], ["N", 0.5934, 0.4186, 0.2571], ["O", 0.8797, 0.9909, 0.5518], ["Si", 0.5252, 0.3073, 0.2342], ["N", 0.28, 0.0307, 0.4849], ["O", 0.2972, 0.2533, 0.4887], ["O", 0.4019, 0.8426, 0.3649], ["N", 0.0678, 0.5166, 0.0317], ["N", 0.3461, 0.3589, 0.6894], ["N", 0.1951, 0.5188, 0.8389], ["Ba", 0.4573, 0.1309, 0.6236], ["N", 0.9831, 0.9033, 0.2667], ["N", 0.4525, 0.9052, 0.5841], ["O", 0.2639, 0.7941, 0.0822], ["O", 0.9526, 0.092, 0.1385], ["O", 0.6725, 0.0467, 0.7826], ["Ba", 0.4726, 0.8651, 0.0792], ["Ba", 0.691, 0.3294, 0.4495], ["Ba", 0.0384, 0.2942, 0.0471], ["Si", 0.4782, 0.373, 0.7594], ["N", 0.228, 0.2847, 0.8696], ["O", 0.0627, 0.912, 0.0365], ["Ba", 0.0499, 0.017, 0.4251], ["Si", 0.6453, 0.9894, 0.9037], ["O", 0.7138, 0.5409, 0.9871], ["Ba", 0.3786, 0.1719, 0.9826], ["O", 0.4082, 0.5952, 0.2627], ["Ba", 0.8074, 0.4765, 0.7899], ["O", 0.788, 0.5183, 0.4079], ["O", 0.7434, 0.12, 0.2232], ["O", 0.7194, 0.8686, 0.8905], ["Ba", 0.2696, 0.5608, 0.0635], ["Si", 0.6488, 0.1027, 0.1313], ["O", 0.9698, 0.6058, 0.8468], ["Ba", 0.9067, 0.0245, 0.8797], ["O", 0.5665, 0.2245, 0.1224], ["N", 0.5095, 0.6868, 0.6413], ["Si", 0.8224, 0.5253, 0.5384], ["O", 0.4968, 0.0251, 0.4148], ["O", 0.8292, 0.2788, 0.1264], ["O", 0.912, 0.8384, 0.713], ["O", 0.8592, 0.3924, 0.5694], ["Si", 0.0267, 0.9715, 0.1673], ["O", 0.891, 0.2111, 0.3347], ["O", 0.2136, 0.2015, 0.1221], ["O", 0.0056, 0.4415, 0.2237], ["Ba", 0.391, 0.6417, 0.821], ["Si", 0.4093, 0.7905, 0.6309], ["Ba", 0.0259, 0.3821, 0.4187], ["N", 0.137, 0.2726, 0.655], ["N", 0.3437, 0.1106, 0.2844], ["O", 0.7237, 0.8139, 0.4448], ["Si", 0.4008, 0.9412, 0.4595], ["O", 0.4011, 0.4138, 0.8792], ["O", 0.1334, 0.6034, 0.2308], ["Si", 0.0322, 0.5534, 0.1661]]}, "run_times": ["r²SCAN and HSE06 on the channel's crystal in our DFT code (4 atoms): 11 s on 16 vCPUs (Intel Xeon).", "melt, quench and vibrations of the glass with PET-MAD, 6 runs (106 atoms): 1,385 to 3,229 s each on 4 vCPUs (AMD EPYC).", "r²SCAN relaxation of the glass in our DFT code, 6 runs (106 atoms): 130 to 795 s each on 16 vCPUs (AMD EPYC, Intel Xeon).", "levels of the glass in our DFT code, once with HSE06 and twice with dielectric-dependent PBE0, 6 runs (106 atoms): 310 to 384 s each on 16 vCPUs (Intel Xeon).", "melt and quench of the insulator on the channel with PET-MAD, 10 runs (291 atoms): 984 to 1,784 s each on 16 vCPUs (AMD EPYC, Intel Xeon).", "r²SCAN relaxation of the stack in our DFT code, 10 runs (381 atoms): 373 to 1,045 s each on 16 vCPUs (AMD EPYC, Intel Xeon)."]}